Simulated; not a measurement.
{"formula": "NaLi2PO4", "space_group": "Pnma", "property": "orbital make-up of the electronic states", "method": {"name": "r²SCAN, with Löwdin's projections of the states", "program": "our DFT code", "known_error": "In our tests on 61 crystals, our DFT code and VASP agreed within 0.05 eV on a centre and 1 point on a share nine times in ten, but another choice of orbitals often changes a share by 10 to 60% of itself, and typically moves a centre by 0.1 eV, or by 0.3 for an early metal's d and 0.7 for a metal's p."}, "notes": ["Our DFT code projects the states on free atoms' orbitals, made orthogonal by Löwdin's method, and our own script averages over energy, so counts and shares are approximate.", "A shell's centre is the mean energy of the middle 80% of its filled states, over all its element's atoms, and its marks are the means around their 10% and 90% points. Its count includes its share of the bonds, so a formally empty shell has one too.", "What a shell has below the lowest energy that is counted, as in the 2s bands of N, O and F, is left out, so its count can be short.", "Energies are from the valence-band top, and states are counted down to −12 eV. A shell may have gaps between its marks, so its centre is a mean and needn't be a level. Weight in a distant band can pull a mark far out, and the centre too.", "The shares of the highest filled and the lowest empty state are means over any states that are degenerate with them. Those within 0.3 eV can differ, since a flatter band nearby can outweigh that state.", "The remaining notes are on the crystal's structure and ground state.", "The gap in r²SCAN is typically 20 to 30% too narrow, by our tests."], "caution": "Some of these results are doubtful; see the notes after them.", "structure": {"cell": {"a": 9.944, "b": 6.867, "c": 4.899}, "sites": [["Na", "4c", 0.1122, 0.25, 0.2389], ["Li", "8d", 0.1558, 0.0004, 0.7092], ["P", "4c", 0.4027, 0.25, 0.7023], ["O", "4c", 0.0562, 0.25, 0.7428], ["O", "4c", 0.3804, 0.25, 0.3888], ["O", "8d", 0.1618, 0.5657, 0.3251]], "relaxed_in": "r²SCAN", "starting_structure": "a measured one from the Crystallography Open Database"}, "values": {"filled_shells": {"P 3p": {"electrons_per_atom": 1.1, "centre_eV": -4.52, "lower_mark_eV": -4.9, "upper_mark_eV": -3.1}, "O 2p": {"electrons_per_atom": 5.2, "centre_eV": -2.19, "lower_mark_eV": -5.2, "upper_mark_eV": -0.2}}, "shares_within_0.3_eV_of_the_valence_band_top_percent": {"O 2p": 99, "the rest": 1}, "shares_within_0.3_eV_of_the_conduction_band_bottom_percent": {"O 2p": 2, "the rest": 97}, "shares_of_the_highest_filled_state_percent": {"O 2p": 99, "the rest": 1}, "shares_of_the_lowest_empty_state_percent": {"O 2p": 1, "the rest": 99}}, "ground_state": {"method": "r²SCAN", "program": "our DFT code", "energy_above_hull_meV_per_atom": 0, "magnetic_order": "none"}, "notes_on_the_results": {"notes": ["The rest of the states lies in shells that aren't named, such as most elements' outer s, or in no orbital, as between the atoms. At the conduction-band bottom it is so large that the named shells are a poor description. Most metals' empty p shells aren't projected on, so their neighbours' counts and shares take in part of that weight."]}, "run_times": {"this_property": ["Our DFT code, r²SCAN single point with density of states (32 atoms, 60 k-points, 576-point k-mesh for the density of states): 34 s on 16 vCPUs (AMD EPYC)."]}}